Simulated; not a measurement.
{"formula": "Ge3SiO8", "space_group": "P3_221", "property": "point defect", "of": {"defect": "Al on Si's site"}, "method": {"name": "r²SCAN supercell at one k-point, searched from several starting structures in PBEsol, corrected for its size, and set against HSE06's band edges, with the energies of the states that are stable or nearly so from a larger supercell of 144 atoms", "program": "VASP 6.6.1, with our DFT code for the band edges and the permittivity, and pydefect 0.10.1 for the correction", "known_error": "Twenty-four acceptors' levels were 0.26 eV from measured ones on average, and mostly too deep, and localised holes were up to 0.8 eV too deep; formation energies were 0.5 eV off for Schottky and Frenkel pairs, nearly all in halides, and a like calculation of neutral oxygen vacancies was 0.8 eV off; those tests had no larger supercell, with which 21 acceptors' error fell from 0.22 to 0.16 eV."}, "notes": ["Charges from +1 to −1 were calculated, in a supercell of 72 atoms whose images lie 9.9 Å apart. There, at one mean-value k-point, away from Γ, VASP relaxed twelve defect structures with PBEsol, and then, with r²SCAN, the best at each charge that the defect held. A relaxation stops, often at its first step in the second functional, once it is predicted to gain under 4 meV more in the first or 8 meV in the second, and that gain is counted. One that runs out of steps may have up to 50 meV left. The size correction (after Kumagai and Oba) uses a static permittivity of 5.5 to 5.7 by axis.", "The remaining notes are on the crystal's structure and ground state.", "The gap in r²SCAN is typically 20 to 30% too narrow, by our tests."], "caution": "Some of these results are doubtful; see the notes after them.", "values": {"host_band_gap_eV": 5.85, "stable_charges": [0, -1], "further_charges_may_be_stable": true, "transition_levels": [{"charges": "0/-1", "above_valence_band_eV": 2.24, "below_conduction_band_eV": 3.61, "kind": "hole localised at the defect"}], "formation_energy_with_fermi_level_at_valence_band_top_eV": {"0": 1.95, "-1": 4.19}, "formation_energy_with_fermi_level_in_mid_gap_eV": 1.27, "growth_for_these_energies": {"favours_the_defect": "most", "chemical_potentials_from_elements_at_0_K_eV": {"Al": -6.67, "Si": -6.86}, "in_equilibrium_with": ["the phases into which the crystal would decompose, in its place", "O₂ gas at 1000 K and 1 bar", "solid GeO₂ from the Materials Project", "solid SiO₂ from the Materials Project", "solid Al₂GeO₅ (structure by analogy)"]}, "unpaired_electrons": {"0": 1, "-1": 0}, "capture_of_a_carrier": {"charge_before": 0, "captures": "electron", "zero_phonon_line_eV": 3.61, "relaxation_energy_eV": 1.21, "mean_phonon_energy_meV": 70, "huang_rhys_factor": 17.4, "classical_barrier_to_nonradiative_capture_eV": 1.19, "emission_peak_if_radiative_eV": 2.4, "emission_width_at_300_K_eV": 0.73}}, "structure": {"cell": {"a": 9.944, "c": 5.6}, "sites": [["Ge", "3a", 0.2703, 0, "2/3"], ["Ge", "6c", 0.2274, 0.73, 0.0142], ["Si", "3a", 0.7774, 0, "2/3"], ["O", "6c", 0.0523, 0.7101, 0.109], ["O", "6c", 0.0579, 0.1987, 0.0944], ["O", "6c", 0.1476, 0.4494, 0.4339], ["O", "6c", 0.1943, 0.5485, 0.9233]], "relaxed_in": "r²SCAN", "starting_structure": "an ordered model of a disordered alloy, made by putting other elements into a structure from the Materials Project or the Crystallography Open Database and relaxing it with the learned potential PET-OMat"}, "ground_state": {"method": "r²SCAN", "program": "our DFT code", "energy_above_hull_meV_per_atom": 51, "magnetic_order": "none"}, "notes_on_the_results": {"notes": ["Aligned by the mean electrostatic potential, HSE06's valence-band top lies 0.86 eV below r²SCAN's, and its conduction-band bottom 0.37 eV above r²SCAN's, whose gap is 4.63 eV with the supercell's settings. Unless it is said below, a deep level stays put while those edges move, so its depth changes by that edge's shift.", "With r²SCAN, VASP also relaxed the states that are stable or nearly so in a larger supercell, of 144 atoms whose images lie 11.4 Å apart, and corrected them likewise. That changed their energies by +0.01 eV at 0 with the hole trapped and 0.00 eV at −1. The results include those changes, while the structures, the relaxation that follows a capture and any other state's energy are the first cell's. Counting from the valence-band top, the first cell alone gave (0/−1) at 2.25 eV.", "At the level (0/−1) the hole is localised on a single O (one with 1 Al and 1 Ge neighbours). Its energy is taken from the orbital that it empties, in the distorted cell with that orbital filled, since r²SCAN would spread it out, and moves with the valence-band top from r²SCAN to HSE06. It isn't known whether the defect can turn positive, since no starting structure put a second hole into the first one's distortion.", "At a charge of −1, it has 4 O at 1.74 Å, where Si had 4 O at 1.62 Å. At a charge of 0 the defect has the localised hole. 75% of its orbital is on one O, with 13% on another O nearby. The first O's bond to Ge, of 1.71 Å, lengthens by 0.10 Å, and its bond to Al, of 1.74 Å, lengthens by 0.09 Å.", "These energies put the crystal 51 meV per atom above its competing phases of other formulas, so it is taken as level with them, which narrows the chemical potentials' range or fixes them.", "At a charge of 0 the defect can capture an electron from the conduction-band bottom, which frees 3.61 eV. The atoms then move, by 2.5 amu^½ Å in mass-weighted distance, and give 1.21 eV to phonons, so the emission peaks at 2.40 eV. Of that relaxation, 0.36 eV is the correction for the cell's size, mostly for the ions' polarisation beyond it. The motion and its forces are only those within the cell. By the forces that set off that motion, the phonons' mean energy is 70 meV, and so the Huang–Rhys factor is 17. That makes the band 0.68 eV wide at half its height in the cold, and 0.73 eV at 300 K. The two states' parabolas cross 1.2 eV up, which is the classical barrier to capture without light. Any error in HSE06's gap passes into these energies. Stiff modes rule the phonons' mean energy, so the Huang–Rhys factor is a lower bound. In our tests in GaN, this method's emission peaks were 0.15 to 0.9 eV too low.", "By this method a hole also traps itself in the perfect crystal, by 0.81 eV, so no more than the rest of its depth binds it to the defect.", "O₂ is taken as no richer than at 1000 K and 1 bar, and all else is at 0 K. With the Fermi level less than 1.66 eV below the conduction-band bottom its energy is below zero, so it would form until it had pushed the Fermi level back. No growth is in equilibrium with so unstable a crystal. Its own atoms' chemical potentials are on average 0.05 eV higher than those that are used, and one element's may be many times that, which would shift the formation energies, but not the levels.", "Only the nearest neighbours are listed, so longer bonds may be left out. HSE06 often makes so wide a gap too narrow, by a few tenths of an eV or, in the widest, by over 2 eV, so levels may lie further from one edge or both than is given, and one just inside the true gap may be missed. The edges' error also passes into the formation energies of charged states, and of those with a shallow or localised carrier."]}, "run_times": {"this_property": ["Our DFT code, r²SCAN single point (36 atoms, 36 k-points): 34 s on 4 vCPUs (Intel Xeon 6975P-C).", "Our DFT code, HSE06 single point with band energies (36 atoms, 16 k-points, bands at 2 k-points): 92 s on 16 vCPUs (AMD EPYC).", "Our DFT code, r²SCAN single point with band energies (36 atoms, 36 k-points, bands at 4 k-points): 26 s on 4 vCPUs (AMD EPYC).", "Our DFT code, r²SCAN DFPT Γ-point phonons, permittivity and Born charges with their ground state (36 atoms, 36 k-points, further k-points of its own for the field's response): 3.3 min on 16 vCPUs (AMD EPYC).", "pydefect, finite-size charge corrections, 22 runs: 2 to 4 s each on 4 vCPUs (AMD EPYC), summing to 57 s.", "Its runs, timed or not, include those on the perfect crystal, and any on an element, but not those behind its hull of competing phases."]}}